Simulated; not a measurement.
{"formula": "GaCrTiO6", "space_group": "P4_2nm", "property": "magnetic ground state among collinear orders", "method": {"name": "r²SCAN+U (U = 1 eV on Cr and 1.4 eV on Ti)", "program": "dft", "known_error": "On oxides and halides with a U in our tests, it told rightly whether a magnet has a net moment or is an antiferromagnet in 158 of 184, missed measured ordered moments by 0.3 μB on average, and gave an order to 10 of 11 that really have none. Its competing phases and elements may have used any of our builds. Put on one zero, their energies agreed within 0.13 meV per atom in nine of ten, but about one magnetic run in fifty ended in another state."}, "notes": ["The moments are spins alone, and a site's is that within a sphere whose radius is about 0.4 of its atom's shortest bond.", "A label such as O2 counts that element's sites, in the structure's order."], "caution": "Some of these results are doubtful; see the notes after them.", "values": {"magnetic_order": "ferromagnetic", "kind_of_order_is_decided_in_this_method": false, "net_moment_μB_per_formula_unit": 1.0, "magnetisation_T": 0.13, "site_moments_μB": {"Cr": 1.11, "O2": -0.05, "O3": -0.11}, "list_of_orders": [{"order": "parallel spins", "energy_meV_per_magnetic_atom": 0}, {"order": "spins opposed in none of the Cr–Cr pairs at 4.48 Å and half at 5.44 Å", "energy_meV_per_magnetic_atom": 1.2}, {"order": "spins opposed in none of the Cr–Cr pairs at 4.48 Å and all at 5.44 Å", "energy_meV_per_magnetic_atom": 2.0}, {"order": "spins opposed in half of the Cr–Cr pairs at 4.48 Å and half at 5.44 Å", "energy_meV_per_magnetic_atom": 5.9}, {"order": "spins opposed in all of the Cr–Cr pairs at 4.48 Å and half at 5.44 Å", "energy_meV_per_magnetic_atom": 7.0}]}, "structure": {"cell": {"a": 4.483, "c": 8.843}, "sites": [["Ga", "2a", 0, 0, 0], ["Cr", "2a", 0, 0, 0.3315], ["Ti", "2a", 0, 0, 0.6604], ["O", "4c", 0.1941, 0.1941, 0.4967], ["O", "4c", 0.1948, 0.1948, 0.1744], ["O", "4c", 0.2117, 0.2117, 0.8334]], "relaxed_in": "r²SCAN+U (U = 1 eV on Cr and 1.4 eV on Ti)", "starting_structure": "a calculated one from the Alexandria database"}, "ground_state": {"method": "r²SCAN+U", "program": "dft", "energy_above_hull_meV_per_atom": 110}, "notes_on_the_results": {"notes": ["By their coarse meshes of k-points, the list's energies can be several meV off.", "The magnetic order is undecided, since the lowest states are too close to rank with confidence. One of them has opposed spins and no net moment, and the values are for another.", "This is the lowest state found from 13 collinear starts. The list's distances and energies, per Cr, are from rougher runs with fewer k-points, on the structure relaxed from parallel spins. With the full k-points, and relaxed only where that promised a gain, the best other state of short period (spins opposed in none of the pairs at 4.48 Å and all at 5.44 Å) lies 2.1 meV per Cr higher. An order that turns over less often, as with two layers up and two down, or unevenly, as with one spin in four, lies closer to parallel spins, at +1.2 meV per Cr with the full k-points, but isn't counted as the best other state. The gap depends on the order: in r²SCAN+U and on the same k-points, another state, with opposed spins and no net moment, has a gap of 0.20 eV. The list leaves out the state without moments, which lies at +784.", "The electrons with a U may settle in several states, and this is the lowest that a search found in this cell.", "In our tests on oxides of tetravalent or pentavalent Cr, so narrow a gap in r²SCAN with a U was typically a quarter of HSE06's. So it may be several times too narrow, though the only one that we could set against measurement was too wide."]}}